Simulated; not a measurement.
{"formula": "Ag3SeF8", "space_group": "C222", "property": "magnetic moments under pressure", "method": {"name": "r²SCAN, from cells of slightly less and more volume with the shape and atoms relaxed, at 0 K", "program": "dft", "known_error": "In our tests of r²SCAN on three strongly magnetic metals, the net moment's fall with pressure was within 12% of the measured one in two of them, but three times too small in YFe₂, and in 29 crystals whose d ln m/d ln V was 1 or more, another meta-GGA found no magnetic order in half, and typically differed by a factor of two in the rest."}, "notes": ["The remaining notes are on the crystal's structure and ground state.", "Without a U, r²SCAN can turn an insulating oxide or halide with moments into a metal.", "r²SCAN can give a metal moments that are too large, or that the real one lacks, and can choose the wrong order."], "caution": "Some of these results are doubtful; see the notes after them.", "structure": {"cell": {"a": 5.577, "b": 10.938, "c": 6.91}, "sites": [["Ag", "2a", 0, 0, 0], ["Ag", "4k", 0.25, 0.25, 0.7607], ["Se", "2d", 0, 0, 0.5], ["F", "4g", 0, 0.1954, 0], ["F", "4h", 0, 0.1817, 0.5], ["F", "8l", 0.2373, 0.0118, 0.7028]], "relaxed_in": "r²SCAN", "starting_structure": "a calculated one from the Alexandria database"}, "values": {"log_moment_slope_with_log_volume": 0.22, "hydrostatic_bulk_modulus_GPa": 22.7}, "ground_state": {"method": "r²SCAN", "program": "dft", "energy_above_hull_meV_per_atom": 112, "magnetic_order": "antiferromagnetic", "kind_of_order_is_decided_in_this_method": false}, "notes_on_the_results": {"notes": ["With 2% less and more volume (steps of 0.02 in ln V), and the shape and atoms relaxed, in the same magnetic order, the pressure changes by +0.49 and −0.41 GPa, which is a bulk modulus of 22.7 GPa. Each 1% of volume changes a by 0.69%, b by 0.31% and c by 0.01%.", "The integral of the spin density's size, which is 0.08 μB per atom, changes by −0.46% when squeezed and by +0.41% when stretched, so d ln m/d ln V is 0.22.", "Its elastic constants didn't settle whether the structure is mechanically stable, and these results are for it with its symmetry kept.", "The remaining notes are on the crystal's structure and ground state.", "The magnetic order is undecided, since the lowest states are too close to rank with confidence.", "The ground state's Fermi level lies about 0.2 eV below a gap of about 2.8 eV, with 2 holes between them for every 24 atoms."]}, "run_times": {"this_property": ["r²SCAN relaxation in a fixed cell, 8 runs (24 atoms, 240 k-points, spin-polarised): from 66 s (2 steps) to 3.2 min (6 steps) on 16 vCPUs (AMD EPYC), summing to 15 min."]}}